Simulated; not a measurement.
{"formula": "Rb4SnS4", "space_group": "P-43n", "property": "orbital make-up of the electronic states", "method": {"name": "r²SCAN+rVV10, with Löwdin's projections of the states", "program": "our DFT code", "known_error": "In our tests on 61 crystals, our DFT code and VASP agreed within 0.05 eV on a centre and 1 point on a share nine times in ten, but another choice of orbitals often changes a share by 10 to 60% of itself, and typically moves a centre by 0.1 eV, or by 0.3 for an early metal's d and 0.7 for a metal's p."}, "notes": ["Our DFT code projects the states on free atoms' orbitals, made orthogonal by Löwdin's method, and our own script averages over energy, so counts and shares are approximate.", "A shell's centre is the mean energy of the middle 80% of its filled states, over all its element's atoms, and its marks are the means around their 10% and 90% points. Its count includes its share of the bonds, so a formally empty shell has one too.", "Energies are from the valence-band top, and states are counted down to −17 eV. A shell may have gaps between its marks, so its centre is a mean and needn't be a level. Weight in a distant band can pull a mark far out, and the centre too.", "The shares of the highest filled and the lowest empty state are means over any states that are degenerate with them. Those within 0.3 eV can differ, since a flatter band nearby can outweigh that state.", "These states are calculated without spin–orbit coupling, which would split Rb 4p and Sn 5p.", "The remaining notes are on the crystal's structure and ground state.", "The gap in r²SCAN+rVV10 is typically 20 to 30% too narrow, by our tests."], "caution": "Some of these results are doubtful; see the notes after them.", "structure": {"cell": {"a": 13.425}, "sites": [["Rb", "8e", 0.1534, 0.1534, 0.1534], ["Rb", "24i", 0.085, 0.3475, 0.8629], ["Sn", "2a", 0, 0, 0], ["Sn", "6c", 0.25, 0.5, 0], ["S", "8e", 0.3971, 0.3971, 0.3971], ["S", "24i", 0.0994, 0.3474, 0.612]], "relaxed_in": "r²SCAN+rVV10", "starting_structure": "a measured one from the Crystallography Open Database"}, "values": {"filled_shells": {"Rb 4p": {"electrons_per_atom": 6.0, "centre_eV": -9.95, "lower_mark_eV": -10.3, "upper_mark_eV": -9.7}, "Sn 5s": {"electrons_per_atom": 1.1, "centre_eV": -7.58, "lower_mark_eV": -12.1, "upper_mark_eV": -5.3}, "Sn 5p": {"electrons_per_atom": 2.1, "centre_eV": null, "lower_mark_eV": null, "upper_mark_eV": -2.2}, "S 3p": {"electrons_per_atom": 5.1, "centre_eV": -0.79, "lower_mark_eV": -2.9, "upper_mark_eV": -0.1}}, "shares_within_0.3_eV_of_the_valence_band_top_percent": {"S 3p": 97, "the rest": 3}, "shares_within_0.3_eV_of_the_conduction_band_bottom_percent": {"S 3p": 30, "Sn 5s": 17, "the rest": 54}, "shares_of_the_highest_filled_state_percent": {"S 3p": 97, "the rest": 3}, "shares_of_the_lowest_empty_state_percent": {"S 3p": 21, "Sn 5s": 12, "the rest": 67}}, "ground_state": {"method": "r²SCAN+rVV10", "program": "our DFT code", "energy_above_hull_meV_per_atom": 0, "magnetic_order": "none"}, "notes_on_the_results": {"notes": ["Part of Sn 5p lies far down, among the s bands, which pull its lower mark down to −11.1 eV, and can pull its centre too, which comes out at −4.92 eV, so neither is given as a value.", "The highest energy at which Rb 4p holds most of the states is −9.62 eV, and the next band begins 4.20 eV above that.", "The rest of the states lies in shells that aren't named, such as most elements' outer s, or in no orbital, as between the atoms. At the conduction-band bottom it is so large that the named shells are a poor description. Most metals' empty p shells aren't projected on, so their neighbours' counts and shares take in part of that weight.", "The remaining notes are on the crystal's structure and ground state.", "Learned potentials relaxed some other structures of this formula and put them higher, and DFT didn't calculate them, so one may still be lower."]}, "run_times": {"this_property": ["Our DFT code, r²SCAN+rVV10 single point with density of states (72 atoms, 3×3×3 k-mesh, 5×5×5 k-mesh for the density of states): 18 min on 16 vCPUs (Intel Xeon)."]}}